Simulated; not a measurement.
{"material": "amorphous SiO₂/largely crystalline HfO₂ with an oxide layer of 75% Sn and 25% Al", "family": "dipole layers between amorphous silica and largely crystalline hafnia", "design": {"dopant": "Sn", "codopant": "Al", "share": 25}, "added_cations_1e14_per_cm2": {"Al": 1.81, "Sn": 5.44}, "method": "Learned potentials made this structure. NEP89 quenched the two films, and PET-MAD relaxed them, and then, with every mass set to 25 u, melted the middle of the stack at 5000 K, held it at 3200 K for 4.5 ps, cooled it to 1400 K in 9 ps and then to 100 K, and relaxed it. r²SCAN at 500 eV (PAW, Γ point, dipole correction) then relaxed it for up to 12 steps, towards 0.12 eV/Å. Atoms tagged 0 stayed where the potentials put them, and those tagged 2 moved as one body. The undoped stacks' and crystalline oxides' values were calculated beforehand in the DFT code, with the same PAW files. A threshold shift is the vacuum step of a blank, which is the same stack with a layer of HfO₂, less this stack's.", "check_against_measurements": "This method missed its check: for six elements, differences between mean shifts were 0.32 V off, where 0.25 was allowed and predicting no change gives 0.44. That supports a large change's direction, and not its size. The other quantities are unchecked. Measured with Al alone, in other stacks: +40 mV for each 10¹⁴/cm² (Suarez-Segovia et al., IEEE Electron Device Letters), and +0.12 V for 0.56 nm of its oxide (Zheng et al., IEEE Transactions on Electron Devices, 2022). No measured shift was compared for Sn.", "limits": "There is no silicon channel, gate metal or fixed charge, and the layer was put at the interface by hand. The potentials have no explicit long-range electrostatics. PET-MAD's energies favour large dipoles more than r²SCAN's do, so it probably exaggerates differences between layers. The slab's free faces can set its gap. The melt's height is fixed by an assumed volume for each oxide, which the added thickness mostly repeats.", "note": "This is one small glass. Its step scatters from glass to glass by 0.6 to 1.2 V, depending on the layer, so only the mean of many is a prediction. A state's shares are as the DFT code divides it among the atoms, and another division would give other shares.", "zero_of_the_shifts": "The blank only adds HfO₂ to HfO₂, which should shift nothing, yet its vacuum step lies 0.26 ± 0.05 V from that of the stack with no layer, for an unknown cause. So the zero of these shifts is unsure by about that much, and those from the blank were mostly more negative than the measured ones.", "threshold_shift_of_all_cells_V": {"mean": 0.015, "standard_error": 0.067, "cells": 117, "mean_from_the_stack_with_no_layer": 0.282}, "r2SCAN": {"vacuum_step_hafnia_less_silica_eV": -1.128, "slab_gap_eV": 3.408, "highest_filled_state_shares": {"O": 0.96, "Si": 0.01, "Hf": 0.02, "Al": 0.0, "Sn": 0.01}, "lowest_empty_state_shares": {"O": 0.57, "Si": 0.04, "Hf": 0.04, "Al": 0.01, "Sn": 0.35}, "threshold_shift_V": 0.121, "largest_force_left_eV_per_angstrom": 0.115, "dopants": {"Al": {"effective_coordination_number": 4.29, "oxygen_bond_angstrom": 1.825, "share_of_its_oxygens_on_Si": 0.43, "share_of_its_oxygens_on_Hf": 0.43}, "Sn": {"effective_coordination_number": 4.43, "oxygen_bond_angstrom": 1.995, "share_of_its_oxygens_on_Si": 0.43, "share_of_its_oxygens_on_Hf": 0.39}}, "Si_O_Si_bridges": 39, "oxygens_on_one_Si": 19, "O_O_bonds": 0}, "structure_from_the_learned_potentials": {"cell_angstrom": [10.5, 10.5, 29.0], "elements": "O Si O Si O O O O O O Si O Si O O O O Si O Si O O O Si O O Si O O O O Si Si Si O O Si O Si O O O O O O O Si Si Si O Si O Si Si O Si O O O O Si O Si Si O O O O O O Si O O Hf O O Hf Hf Hf Hf O Hf O O Hf O Hf Hf Hf Hf O Hf O O O Hf O O Hf Hf O O O O O O O O O O O Hf Hf O O O O O Hf O Hf Hf O Hf Hf O O O Hf O O O O O O O Hf O O O O O O O Al O O Sn O O Sn Sn O Al O Sn O O O O O O O O Sn O Sn", "tags": "01110011101001001010010001100110000011100011000111010000011110111111101121121222211212222111122112211222212212121121222121121112222112111112121111111111111111111111111", "positions_angstrom": [[3.092, 1.121, 7.528], [2.669, 9.147, 10.471], [5.191, 6.287, 9.813], [5.506, 7.855, 10.234], [2.183, 6.984, 5.736], [3.866, 6.94, 7.777], [1.706, 2.194, 9.521], [1.565, 8.007, 10.43], [2.25, 9.569, 15.122], [9.058, 6.115, 8.446], [3.713, 0.207, 12.878], [5.565, 9.463, 7.369], [1.804, 0.98, 8.493], [0.008, 6.126, 10.663], [3.583, 2.873, 5.714], [0.832, 9.074, 6.375], [8.238, 4.84, 10.368], [8.568, 6.41, 6.935], [2.101, 10.225, 9.451], [7.041, 9.083, 7.931], [3.903, 4.361, 8.011], [8.46, 7.354, 11.779], [1.005, 6.893, 8.048], [4.42, 4.039, 6.496], [9.868, 6.897, 6.046], [6.016, 8.058, 11.763], [5.236, 2.59, 12.122], [9.535, 0.22, 5.367], [8.294, 2.97, 7.996], [10.438, 3.945, 9.155], [4.147, 8.697, 10.039], [8.001, 0.454, 5.9], [0.483, 0.132, 6.102], [3.167, 1.306, 5.923], [6.786, 10.088, 5.162], [8.024, 4.979, 6.313], [2.022, 5.227, 15.332], [3.161, 4.196, 14.448], [9.055, 5.869, 11.407], [7.524, 7.674, 7.177], [7.779, 2.079, 5.721], [0.487, 0.898, 7.548], [6.74, 8.585, 9.43], [9.485, 7.066, 14.683], [7.997, 10.326, 7.429], [5.934, 3.531, 6.703], [3.774, 6.914, 6.133], [8.926, 4.443, 8.943], [0.52, 2.938, 10.31], [4.557, 1.092, 11.853], [7.532, 3.424, 6.645], [1.037, 4.89, 13.946], [3.947, 5.738, 8.884], [5.308, 9.598, 5.772], [4.627, 8.132, 5.421], [0.841, 7.464, 6.524], [4.285, 0.281, 5.355], [6.629, 2.511, 11.28], [7.317, 9.115, 13.762], [2.767, 9.59, 12.078], [2.451, 0.661, 15.302], [4.343, 5.45, 5.669], [1.192, 6.643, 9.665], [4.568, 6.305, 16.321], [9.806, 1.944, 10.733], [9.029, 4.951, 12.728], [1.162, 3.669, 11.574], [2.552, 5.692, 9.78], [8.466, 1.472, 13.629], [1.712, 0.873, 5.29], [7.508, 8.632, 12.161], [0.824, 4.744, 16.375], [3.775, 3.069, 21.831], [6.413, 8.272, 18.385], [6.532, 0.266, 15.619], [8.975, 8.316, 23.786], [1.144, 8.471, 18.716], [10.272, 3.064, 23.414], [2.361, 8.317, 22.313], [5.024, 3.065, 23.416], [6.496, 10.065, 22.024], [2.994, 8.033, 13.999], [5.153, 9.838, 17.904], [9.024, 6.564, 21.828], [8.994, 9.985, 19.743], [8.975, 1.318, 23.786], [10.272, 6.564, 23.414], [10.273, 10.064, 23.415], [7.609, 1.315, 22.31], [1.421, 4.632, 18.33], [2.575, 8.402, 20.214], [4.046, 3.11, 19.71], [3.259, 5.326, 16.547], [9.024, 10.064, 21.829], [3.726, 8.318, 23.789], [7.089, 4.551, 17.286], [7.645, 10.074, 18.233], [3.726, 4.822, 23.79], [2.36, 4.818, 22.314], [3.824, 6.514, 19.639], [7.5, 6.387, 18.186], [0.916, 4.815, 23.836], [3.726, 1.318, 23.789], [8.976, 4.816, 23.787], [1.247, 6.567, 22.025], [0.108, 10.408, 18.702], [9.026, 3.065, 21.828], [6.169, 8.314, 23.834], [2.67, 1.268, 20.121], [6.497, 3.064, 22.025], [2.783, 3.053, 18.135], [5.023, 10.064, 23.415], [1.545, 1.304, 18.184], [7.723, 8.297, 20.094], [6.168, 1.315, 23.837], [0.294, 2.743, 18.83], [1.246, 3.065, 22.027], [1.247, 10.067, 22.026], [7.61, 4.815, 22.311], [8.284, 1.317, 20.249], [2.359, 1.316, 22.314], [8.984, 6.603, 19.649], [10.295, 8.233, 20.162], [7.609, 8.316, 22.311], [3.957, 10.05, 19.618], [2.572, 4.755, 20.181], [6.909, 8.191, 16.285], [3.775, 10.066, 21.83], [5.023, 6.564, 23.414], [6.496, 6.564, 22.024], [3.775, 6.568, 21.83], [7.922, 4.823, 20.245], [4.798, 7.003, 17.759], [0.918, 8.315, 23.838], [5.189, 1.442, 19.326], [4.626, 7.55, 15.195], [9.022, 3.174, 19.706], [4.995, 4.81, 19.312], [2.529, 9.942, 18.183], [0.918, 1.314, 23.838], [10.211, 5.092, 19.237], [6.168, 4.814, 23.836], [5.045, 8.225, 19.905], [4.575, 9.66, 13.816], [8.052, 0.182, 14.662], [9.854, 7.701, 17.796], [3.038, 6.57, 12.623], [9.672, 5.139, 14.573], [5.761, 2.87, 16.889], [2.058, 6.623, 18.488], [2.593, 4.666, 12.425], [4.565, 3.065, 15.34], [1.296, 1.32, 16.212], [5.894, 9.082, 15.011], [8.026, 9.978, 11.421], [8.936, 8.202, 16.121], [4.209, 3.758, 11.67], [7.786, 2.853, 18.18], [5.674, 5.184, 15.916], [5.564, 2.687, 13.711], [8.424, 4.483, 15.907], [9.314, 10.013, 15.615], [2.704, 1.168, 13.723], [1.985, 6.86, 15.151], [6.307, 1.016, 17.597], [3.83, 1.296, 15.974], [8.216, 1.438, 11.726]]}, "structure_after_r2SCAN": {"cell_angstrom": [10.5, 10.5, 29.0], "elements": "O Si O Si O O O O O O Si O Si O O O O Si O Si O O O Si O O Si O O O O Si Si Si O O Si O Si O O O O O O O Si Si Si O Si O Si Si O Si O O O O Si O Si Si O O O O O O Si O O Hf O O Hf Hf Hf Hf O Hf O O Hf O Hf Hf Hf Hf O Hf O O O Hf O O Hf Hf O O O O O O O O O O O Hf Hf O O O O O Hf O Hf Hf O Hf Hf O O O Hf O O O O O O O Hf O O O O O O O Al O O Sn O O Sn Sn O Al O Sn O O O O O O O O Sn O Sn", "tags": "01110011101001001010010001100110000011100011000111010000011110111111101121121222211212222111122112211222212212121121222121121112222112111112121111111111111111111111111", "positions_angstrom": [[3.092, 1.121, 7.528], [2.723, 9.122, 10.427], [5.208, 6.263, 9.8], [5.528, 7.832, 10.203], [2.183, 6.984, 5.736], [3.866, 6.94, 7.777], [1.78, 2.246, 9.448], [1.607, 7.993, 10.408], [2.431, 9.455, 14.94], [9.058, 6.115, 8.446], [3.918, 0.112, 12.785], [5.565, 9.463, 7.369], [1.804, 0.98, 8.493], [0.05, 6.096, 10.654], [3.583, 2.873, 5.714], [0.832, 9.074, 6.375], [8.282, 4.783, 10.364], [8.568, 6.41, 6.935], [2.103, 10.249, 9.488], [7.041, 9.083, 7.931], [3.903, 4.361, 8.011], [8.486, 7.273, 11.714], [1.005, 6.893, 8.048], [4.42, 4.039, 6.496], [9.868, 6.897, 6.046], [6.057, 8.058, 11.722], [5.369, 2.492, 12.001], [9.535, 0.22, 5.367], [8.294, 2.97, 7.996], [10.471, 3.958, 9.1], [4.18, 8.67, 9.932], [8.001, 0.454, 5.9], [0.483, 0.132, 6.102], [3.167, 1.306, 5.923], [6.786, 10.088, 5.162], [8.024, 4.979, 6.313], [2.326, 5.118, 15.202], [3.364, 4.04, 14.284], [9.112, 5.797, 11.4], [7.524, 7.674, 7.177], [7.779, 2.079, 5.721], [0.487, 0.898, 7.548], [6.766, 8.559, 9.416], [9.778, 6.936, 14.564], [7.997, 10.326, 7.429], [5.934, 3.531, 6.703], [3.774, 6.914, 6.133], [8.946, 4.431, 8.922], [0.577, 2.946, 10.24], [4.735, 0.976, 11.723], [7.532, 3.424, 6.645], [1.249, 4.86, 13.859], [3.947, 5.738, 8.884], [5.308, 9.598, 5.772], [4.627, 8.132, 5.421], [0.841, 7.464, 6.524], [4.285, 0.281, 5.355], [6.762, 2.438, 11.156], [7.515, 9.077, 13.634], [2.957, 9.478, 12.032], [2.616, 0.549, 15.115], [4.343, 5.45, 5.669], [1.21, 6.631, 9.657], [4.96, 6.177, 16.123], [9.902, 1.894, 10.61], [9.137, 4.866, 12.71], [1.217, 3.648, 11.521], [2.564, 5.672, 9.779], [8.721, 1.402, 13.483], [1.712, 0.873, 5.29], [7.591, 8.591, 12.045], [1.211, 4.575, 16.284], [4.261, 2.861, 21.6], [6.843, 8.118, 18.207], [6.869, 0.195, 15.51], [9.462, 8.108, 23.554], [1.594, 8.275, 18.485], [10.758, 2.857, 23.182], [2.847, 8.109, 22.081], [5.51, 2.857, 23.184], [6.982, 9.857, 21.792], [3.27, 7.926, 13.892], [5.6, 9.718, 17.735], [9.511, 6.356, 21.596], [9.465, 9.768, 19.523], [9.461, 1.11, 23.554], [10.758, 6.356, 23.182], [10.76, 9.856, 23.183], [8.095, 1.107, 22.078], [1.839, 4.423, 18.183], [3.04, 8.197, 19.974], [4.514, 2.92, 19.465], [3.679, 5.156, 16.331], [9.51, 9.856, 21.597], [4.212, 8.11, 23.557], [7.322, 4.395, 17.273], [8.114, 9.878, 18.018], [4.212, 4.614, 23.558], [2.846, 4.61, 22.082], [4.266, 6.348, 19.407], [7.893, 6.27, 18.007], [1.402, 4.607, 23.604], [4.212, 1.11, 23.557], [9.462, 4.609, 23.555], [1.733, 6.359, 21.793], [0.582, 10.216, 18.524], [9.512, 2.857, 21.596], [6.655, 8.106, 23.602], [3.134, 1.083, 19.897], [6.984, 2.857, 21.793], [3.216, 2.865, 17.924], [5.51, 9.856, 23.183], [1.982, 1.116, 17.974], [8.189, 8.11, 19.893], [6.654, 1.107, 23.605], [0.731, 2.544, 18.66], [1.733, 2.857, 21.795], [1.733, 9.859, 21.794], [8.096, 4.607, 22.079], [8.745, 1.102, 20.022], [2.845, 1.108, 22.082], [9.426, 6.418, 19.418], [10.77, 8.016, 19.944], [8.095, 8.108, 22.079], [4.394, 9.869, 19.407], [3.105, 4.563, 19.956], [7.228, 8.086, 16.106], [4.261, 9.858, 21.598], [5.509, 6.356, 23.182], [6.982, 6.357, 21.792], [4.262, 6.36, 21.598], [8.324, 4.598, 19.963], [5.174, 6.884, 17.564], [1.404, 8.108, 23.606], [5.663, 1.255, 19.205], [4.953, 7.437, 15.023], [9.442, 2.954, 19.482], [5.507, 4.604, 18.956], [2.973, 9.753, 17.958], [1.404, 1.106, 23.606], [10.652, 4.887, 19.108], [6.654, 4.606, 23.604], [5.5, 8.044, 19.722], [4.803, 9.622, 13.76], [8.34, 0.087, 14.497], [10.242, 7.582, 17.595], [3.237, 6.466, 12.515], [9.882, 5.005, 14.519], [6.003, 2.715, 16.777], [2.487, 6.418, 18.296], [2.738, 4.575, 12.302], [4.767, 2.934, 15.256], [1.479, 1.188, 16.053], [6.16, 9.03, 14.92], [8.115, 9.922, 11.278], [9.249, 8.12, 15.963], [4.321, 3.632, 11.532], [8.106, 2.583, 17.984], [6.094, 5.076, 15.77], [5.718, 2.563, 13.589], [8.768, 4.315, 15.949], [9.648, 9.894, 15.361], [2.87, 1.086, 13.563], [2.319, 6.756, 15.1], [6.794, 0.906, 17.478], [3.99, 1.163, 15.819], [8.334, 1.371, 11.609]]}, "run_times": ["melt and quench of 2 cells with the learned potential PET-MAD, 64 runs (167 atoms): 3,048 to 6,376 s each on 4 vCPUs (AMD EPYC, Intel Xeon).", "r²SCAN relaxation, 128 runs (167 atoms): 121 to 1,069 s each on 16 vCPUs (AMD EPYC, Intel Xeon).", "HSE06 single point, 2 runs (167 atoms): 649 to 962 s each on 16 vCPUs (Intel Xeon)."]}